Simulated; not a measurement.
{"step": "CH3CH2OH* → CH3CH2O* + H*", "covered_by": "Me-amd*, 5 in the cell, or 3.1 a nm²", "abbreviations": {"Me-amd": "N,N'-dimethylacetamidinate, C4H9N2"}, "face": "Ru(0001)", "about": "Part of a network of reactions for the thermal atomic layer deposition of Ru on itself. The slab was cut from the crystal at rev-vdW-DF2's lattice (a = 2.711, c = 4.276 Å), and is 6.4 Å thick, with its lowest 50% of atoms held. In rev-vdW-DF2's tests of this slab with Cl, CO and an adatom, a finer k-mesh than the energies' moved an energy of adsorption by up to 0.01 eV (0.5%), a wider cell (where the site was the same) by 0.01 eV (0.6%), and more held layers by 0.07 eV (3.3%), where the percentages are of those energies' mean size.", "method": "Plane-wave PAW DFT in our DFT code. rev-vdW-DF2 made the structures and vibrations, from starts that learned potentials proposed, and r²SCAN+rVV10, optB88-vdW and RPBE are single points on those structures. optB88-vdW is close kin to rev-vdW-DF2, so their agreement shows little. RPBE has no dispersion, so it binds large fragments too weakly, to the slab and to each other. A star marks what is adsorbed. Energies are electronic, with no zero-point energy unless they say so. PET-MAD ran with D3 dispersion. The slab is Ru100, with its lowest 50 atoms held, in a cell of 1.59 nm² by 25 Å, with a dipole correction. Its k-mesh is 2×2 shifted for structures and 3×3 shifted for energies, which are extrapolated from a Gaussian smearing of 0.2 eV. Each energy had a search for lower electronic states. rev-vdW-DF2's also tested for a magnet, and the other methods have spin only where it found one. In a bond or a structure the slab's atoms are marked (s) and the layer's (l), and z is from the slab's highest atom under the layer alone. Atoms count as bonded within 1.22 times the sum of their covalent radii plus 0.1 Å, and hollows of different stacking aren't told apart. Wavenumbers are with the slab held still, so by the reduced mass the stretch of a bond to one of its atoms is too low, by up to about half where that atom is much the lighter. The layer is held still too, so the stretch of a heavy atom's bond to one of its light atoms can be several times too low. The layer's copies are spectators, and whatever the equation names is added to them. Every structure has that same count, which stay whole on the slab but are arranged anew, and its energy is taken against the layer alone, as its own search arranged it, which needn't be the lowest way. What is added can squeeze the spectators into the rest of a small cell, which can cost more than on a wide face at this coverage. Only a metal atom that is added, bare or in a complex, may bond to spectators, and not if one of its ligands is their like. Any other bond to one counts as another species, and so as another step. Whether such a layer would form, or last at a process's temperature, isn't tested here. Each reactant and product is at its lowest found, in a cell of its own with the whole layer.", "the_layer_alone_in_rev-vdW-DF2": {"copies_by_their_bonds": {"N to 1 Ru (×2)": 3, "N to 1 Ru; N to 2 Ru": 2}}, "search": "The learned potential PET-MAD began 18 scans and 40 guesses with the bonds half made, tried tops in 64 further arrangements of the spectators, and refined the lowest. DFT tried 3 of its lowest paths, and a lower one may exist. Moves between sites, of the spectators too, are taken to be faster than the step.", "known_errors": ["Against 15 barriers of small molecules on Ru, Rh, Ir and NiAl, derived from measurements (three are those of functionals that match molecular beams, one of them RPBE), the mean absolute error was 0.41 eV (46% of the mean size) in rev-vdW-DF2, 0.50 (55%) in r²SCAN+rVV10, 0.35 (39%) in optB88-vdW and 0.16 (18%) in RPBE. On average rev-vdW-DF2 put the 7 from the gas 0.56 eV (77%) too low, the 5 splittings on the surface 0.29 eV (31%) too low and the 3 recombinations 0.28 eV (22%) too high. In rev-vdW-DF2, 29 differences between them of over 0.2 eV (0.87 on average) were 58% off, and 86% had the right sign. So rev-vdW-DF2 missed our pass mark (0.2 eV and 25%, with differences under 50% off and 85% right in sign). RPBE met it. Trends between faces are barely tested. No measured case had a halogen, a precursor or a large ligand, or was on Mo or a silicide.", "That check is of clean faces. Among spectators only two values were checked, water's binding among O on Ru and CO's barrier to burning among O on Rh (with 0.44 of a layer, against the measured 0.5), and the mean absolute error was 0.18 eV (20% of the mean size) in rev-vdW-DF2, 0.33 (37%) in r²SCAN+rVV10, 0.18 (21%) in optB88-vdW and 0.27 (30%) in RPBE. These are too few for a pass.", "A lower arrangement may exist. A fragment that is no step's reactant has seldom had such a start.", "Of 161 random states and tops on covered faces, a search twice as long from another seed found one lower by over 0.1 eV for 29 (18%), by 1.12 eV at most, and only a higher one for 25. It found one for 1 of the 2 that had none.", "In 14 random cases with no spin in the narrower cells, VASP's r²SCAN+rVV10 gave the saddles' heights over their two ends within 0.008 eV of this program's on average (1.0% of their mean size), and 0.04 eV at worst."], "outcome": "The top is a saddle that was converged on DFT's forces, with a negative curvature along its mode. DFT relaxations from its two sides gave the structures before and after it. Those could stop at 0.05 eV/Å, so either may be a shelf and no true minimum.", "top_above_the_reactants_eV": {"covered": {"rev-vdW-DF2": 0.72, "r²SCAN+rVV10": 0.65, "optB88-vdW": 0.78, "RPBE": 1.15, "range": "0.50 eV, 61% of their mean size (0.13 eV without RPBE)"}, "clean": {"rev-vdW-DF2": 0.72, "r²SCAN+rVV10": 0.77, "optB88-vdW": 0.77, "RPBE": 0.85}}, "top_above_the_free_molecule_eV": {"covered": {"rev-vdW-DF2": 0.27, "r²SCAN+rVV10": 0.06, "optB88-vdW": 0.24, "RPBE": 1.93, "range": "1.87 eV, 299% of their mean size (0.21 eV without RPBE)", "signs": "agree"}, "clean": {"rev-vdW-DF2": -0.12, "r²SCAN+rVV10": -0.25, "optB88-vdW": -0.11, "RPBE": 0.83}}, "top_above_the_products_eV": {"covered": {"rev-vdW-DF2": 0.93, "r²SCAN+rVV10": 1.0, "optB88-vdW": 1.02, "RPBE": 1.01, "range": "0.09 eV, 9% of their mean size (0.09 eV without RPBE)"}, "clean": {"rev-vdW-DF2": 1.47, "r²SCAN+rVV10": 1.6, "optB88-vdW": 1.47, "RPBE": 1.39}}, "reaction_energy_eV": {"covered": {"rev-vdW-DF2": -0.21, "r²SCAN+rVV10": -0.35, "optB88-vdW": -0.25, "RPBE": 0.14, "range": "0.49 eV, 206% of their mean size (0.14 eV without RPBE)", "signs": "differ, but only by RPBE's"}, "clean": {"rev-vdW-DF2": -0.75, "r²SCAN+rVV10": -0.83, "optB88-vdW": -0.7, "RPBE": -0.54}}, "rise_of_the_top_from_the_clean_face_eV": {"rev-vdW-DF2": 0.39, "r²SCAN+rVV10": 0.31, "optB88-vdW": 0.35, "RPBE": 1.1, "range": "0.79 eV, 147% of their mean size (0.08 eV without RPBE)", "signs": "agree"}, "rates": {"about": "By transition-state theory, at kT/h over the highest in free energy of the top and the two sides, with no tunnelling, diffusion or count of equivalent paths. Where two fragments meet, a constant is per site, and is to be multiplied by both coverages. The adsorbate's atoms vibrate harmonically on a rigid slab, with imaginary modes and those under 50 cm⁻¹ raised to that, which understates the entropy of what is loosely bound. They leave out the layer's own vibrations and the entropy of its arrangements.", "°C": [200, 300, 400], "forward": {"rev-vdW-DF2_zero_point_change_to_the_top_eV": -0.2, "rev-vdW-DF2_prefactor_over_the_top_at_300_°C_per_s": "5.5e+11", "log10_rate_constant_per_s": {"rev-vdW-DF2": [6.2, 7.2, 7.9], "r²SCAN+rVV10": [7.0, 7.8, 8.4], "optB88-vdW": [5.6, 6.7, 7.5], "RPBE": [1.6, 3.4, 4.7], "range": [5.4, 4.4, 3.7], "range_without_RPBE": [1.4, 1.1, 0.9]}}, "backward": {"rev-vdW-DF2_zero_point_change_to_the_top_eV": -0.09, "rev-vdW-DF2_prefactor_over_the_top_at_300_°C_per_s": "1.2e+13", "log10_rate_constant_per_s": {"rev-vdW-DF2": [4.0, 5.7, 6.8], "r²SCAN+rVV10": [3.3, 5.1, 6.3], "optB88-vdW": [3.0, 4.9, 6.1], "RPBE": [3.2, 5.0, 6.3], "range": [1.0, 0.8, 0.7], "range_without_RPBE": [1.0, 0.8, 0.7]}}, "from_the_gas": {"about": "Of an ideal gas that is trapped at every collision, and then either leaves or takes this step, on 15 sites a nm². It assumes a free way to where the path begins, which may be a ready hole in the layer, so the real chance may be orders of magnitude lower.", "collisions_per_site_and_s_at_10_Pa": [12000.0, 11000.0, 10000.0], "log10_chance_per_collision_if_the_way_in_is_free": {"rev-vdW-DF2": [-5.8, -5.4, -5.2], "r²SCAN+rVV10": [-3.6, -3.6, -3.6], "optB88-vdW": [-5.5, -5.2, -5.0], "RPBE": [-23.4, -20.0, -17.6], "range": [19.8, 16.4, 14.0], "range_without_RPBE": [2.2, 1.8, 1.6]}}}, "in_rev-vdW-DF2": {"apart": {"CH3CH2OH*": "no bond to the slab", "CH3CH2O*": "O to 2 Ru", "H*": "H to 3 Ru"}, "along_the_path": {"before": {"eV_against_the_top_on_the_structures_mesh": -0.71, "parting_O8–H9_Å": 0.99, "bonded": "no bond to the slab"}, "top": {"eV_against_the_top_on_the_structures_mesh": 0.0, "parting_O8–H9_Å": 1.38, "bonded": "O to 1 Ru; H to 2 Ru"}, "after": {"eV_against_the_top_on_the_structures_mesh": -0.58, "parting_O8–H9_Å": 2.32, "bonded": "O to 1 Ru; H to 2 Ru"}}, "at_the_top": {"bonds_to_the_slab_Å": {"O8–Ru(s)": [2.23], "H9–Ru(s)": [1.92, 1.98]}, "own_bonds_Å": {"C1–H2": 1.1, "C1–H3": 1.1, "C1–H4": 1.1, "C1–C5": 1.52, "C5–H6": 1.12, "C5–H7": 1.11, "C5–O8": 1.41}, "bader_charge_e": -0.42, "bader_charges_e": {"C1": 0.02, "H2": -0.02, "H3": -0.02, "H4": -0.01, "C5": 0.51, "H6": -0.02, "H7": -0.02, "O8": -1.0, "H9": 0.14}, "work_function_eV": {"the_layer_alone": 2.63, "with_it": 2.6}, "wavenumbers_cm-1": "1077i 72 126 162 191 201 232 293 464 694 786 865 984 1021 1069 1116 1236 1320 1333 1415 1420 1444 2677 2871 2923 2981 3016", "to_the_nearest_spectators_Å": ["H7–H(l) 2.19", "H6–H(l) 2.20", "H7–H(l) 2.52"], "structure_Å": "C1 0.00 0.00 4.26; H2 0.89 0.39 4.78; H3 -0.25 -0.99 4.68; H4 -0.83 0.69 4.46; C5 0.26 -0.12 2.76; H6 -0.62 -0.61 2.26; H7 1.10 -0.80 2.57; O8 0.49 1.15 2.18; H9 -0.55 1.45 1.33; Ru(s) 0.85 1.10 -0.03; Ru(s) -1.91 1.12 0.02; H(l) 2.78 0.07 3.67; H(l) -2.53 -0.28 3.28; H(l) 1.99 -3.06 3.25"}}, "notes": ["CH3CH2OH* is bound differently on the clean face (O to 1 Ru), so the two faces' values are of unlike states.", "Some of the clean face's values are from a cell of another width.", "In RPBE the reactant lies above the free molecule at this structure, so barriers and rates from that state mean little there."], "doubts": ["The barrier to getting through the layer from the gas has no estimate here, and may be what limits this step."], "run_times": ["a search for a fragment's layers with the learned potential PET-MAD (220 atoms): 5,787 s on 16 vCPUs (AMD EPYC).", "anneals by molecular dynamics, and relaxations with a learned potential, and not DFT (175 atoms): 136 s on one shared H100.", "relaxations with a learned potential, and not DFT (175 atoms): 3 s on one shared H100.", "rev-vdW-DF2 relaxation of a slab in our DFT code, 4 runs (175 atoms): 212 to 501 s each on 16 vCPUs (AMD EPYC).", "rev-vdW-DF2 single point on a slab in our DFT code, with a search for lower electronic states, 3 runs (175 to 184 atoms): 58 to 1,163 s each on 16 vCPUs (AMD EPYC).", "a search for a fragment's poses with the learned potential PET-MAD (109 atoms): 677 s on 16 vCPUs (AMD EPYC).", "a search for a step's saddles with the learned potential PET-MAD, 2 runs (109 to 184 atoms): 717 to 1,745 s each on 16 vCPUs (AMD EPYC).", "a search for a fragment's poses among spectators with the learned potential PET-MAD (184 atoms): 1,736 s on 16 vCPUs (Intel Xeon).", "rev-vdW-DF2 search for a saddle and its ends in our DFT code, with the learned potential PET-MAD choosing the steps (184 atoms): 2,014 s on 16 vCPUs (AMD EPYC).", "r²SCAN+rVV10 single point on a slab in our DFT code, with a search for lower electronic states, 2 runs (175 to 184 atoms): 311 to 497 s each on 16 vCPUs (AMD EPYC).", "optB88-vdW single point on a slab in our DFT code, with a search for lower electronic states, 2 runs (175 to 184 atoms): 117 to 163 s each on 16 vCPUs (AMD EPYC).", "RPBE single point on a slab in our DFT code, with a search for lower electronic states, 2 runs (175 to 184 atoms): 86 to 179 s each on 16 vCPUs (AMD EPYC, Intel Xeon).", "rev-vdW-DF2 force constants of an adsorbate by finite differences in our DFT code, 2 runs (184 atoms): 855 to 1,139 s each on 16 vCPUs (AMD EPYC)."]}